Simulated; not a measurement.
{"step": "NH2* → NH* + H*", "face": "Al₃Ta(110)", "about": "Part of a network of reactions for the thermal atomic layer deposition of Al3Ta on itself. The slab was cut from the crystal at rev-vdW-DF2's lattice (a = 3.846, c = 8.550 Å), and is 8.1 Å thick, with its lowest 57% of atoms held and Al outermost. In rev-vdW-DF2 it had the lowest surface energy of 23 endings of 9 low-index faces that aren't polar, each in its smallest cell, at chemical potentials midway between those of the film's equilibria with its two neighbouring solids. In rev-vdW-DF2's tests of this slab with Cl, CO and an adatom, a finer k-mesh than the energies' moved an energy of adsorption by up to 0.01 eV (0.7%), a wider cell (where the site was the same) by 0.01 eV (0.6%), and more held layers by 0.04 eV (2.3%), where the percentages are of those energies' mean size.", "method": "Plane-wave PAW DFT in our DFT code. rev-vdW-DF2 made the structures and vibrations, from starts that learned potentials proposed, and r²SCAN+rVV10, optB88-vdW and RPBE are single points on those structures. optB88-vdW is close kin to rev-vdW-DF2, so their agreement shows little, and RPBE has no dispersion, so it binds large fragments too weakly. A star marks what is adsorbed. Each fragment is alone in its cell on a clean face, where a film that grows is crowded and rough. Energies are electronic, with no zero-point energy unless they say so. The slab is Al66Ta18, with its lowest 48 atoms held, in a cell of 1.40 nm² by 22.5 Å, with a dipole correction. Its k-mesh is 2×2 shifted for structures and 3×3 for energies, which are extrapolated from a Gaussian smearing of 0.2 eV. Each energy had a search for lower electronic states. rev-vdW-DF2's also tested for a magnet, and the other methods have spin only where it found one. Wavenumbers are with the slab held still, so by the reduced mass the stretch of a bond to one of its atoms is too low, by up to about half where that atom is much the lighter. Reactants and products are each at their lowest found, and apart, from runs that aren't among those timed here. Atoms count as bonded within 1.22 times the sum of their covalent radii plus 0.1 Å, and hollows of different stacking aren't told apart.", "search": "The learned potential PET-MAD began 18 scans and 40 guesses with the bonds half made, and refined the lowest, which it also tried at 24 other places. Another learned potential climbed from 32 copies of the lowest tops. DFT tried 3 of the lowest paths, and a lower one may exist. Moves between sites and conformers are taken to be faster than the step. One calculator jumped between all these structures, which is the likely cause of any warning on its trajectory's energy.", "known_errors": ["Against 15 barriers of small molecules on Ru, Rh, Ir and NiAl, derived from measurements (three are those of functionals that match molecular beams, one of them RPBE), the mean absolute error was 0.41 eV (46% of the mean size) in rev-vdW-DF2, 0.50 (55%) in r²SCAN+rVV10, 0.35 (39%) in optB88-vdW and 0.16 (18%) in RPBE. On average rev-vdW-DF2 put the 7 from the gas 0.56 eV (77%) too low, the 5 splittings on the surface 0.29 eV (31%) too low and the 3 recombinations 0.28 eV (22%) too high. In rev-vdW-DF2, 29 differences between them of over 0.2 eV (0.87 on average) were 58% off, and 86% had the right sign. So rev-vdW-DF2 missed our pass mark (0.2 eV and 25%, with differences under 50% off and 85% right in sign). RPBE met it. Trends between faces are barely tested. No measured case had a halogen, a precursor or a large ligand, or was on Mo or a silicide.", "A random 162 steps were searched again on PET-MAD alone, about three times as hard and from another seed. In rev-vdW-DF2 its top was over 0.1 eV lower (about 14% of a typical barrier) in 24, and that much higher in 11. Only 10 of the lower ones were converged saddles that lead to the products, and those were at most 0.5 eV lower.", "As a test of the program alone, VASP made r²SCAN+rVV10 single points on the same structures for 1099 steps of smaller fragments without spin. Its barriers differed from our DFT code's by a mean 0.004 eV (0.6% of their mean size), and by at most 0.03."], "outcome": "The top is a saddle that was converged on DFT's forces, with a negative curvature along its mode. DFT relaxations from its two sides gave the structures before and after it. Those could stop at 0.05 eV/Å, so either may be a shelf and no true minimum.", "top_above_the_reactants_eV": {"rev-vdW-DF2": 1.46, "r²SCAN+rVV10": 1.56, "optB88-vdW": 1.48, "RPBE": 1.54, "range": "0.10 eV, 7% of their mean size (0.10 eV without RPBE)"}, "reaction_energy_eV": {"rev-vdW-DF2": 0.35, "r²SCAN+rVV10": 0.4, "optB88-vdW": 0.28, "RPBE": 0.56, "range": "0.28 eV, 70% of their mean size (0.12 eV without RPBE)", "signs": "agree"}, "rates": {"about": "By transition-state theory, at kT/h over the highest in free energy of the top and the two sides, with no tunnelling, diffusion or count of equivalent paths. Where two fragments meet, a constant is per site, and is to be multiplied by both coverages. The adsorbate's atoms vibrate harmonically on a rigid slab, with imaginary modes and those under 50 cm⁻¹ raised to that, which understates the entropy of what is loosely bound.", "°C": [200, 300, 400], "forward": {"rev-vdW-DF2_zero_point_change_to_the_top_eV": -0.23, "rev-vdW-DF2_prefactor_over_the_top_at_300_°C_per_s": "6.6e+12", "log10_rate_constant_per_s": {"rev-vdW-DF2": [-0.4, 2.0, 3.7], "r²SCAN+rVV10": [-1.4, 1.1, 2.9], "optB88-vdW": [-0.6, 1.8, 3.5], "RPBE": [-1.3, 1.2, 3.0], "range": [1.0, 0.9, 0.8], "range_without_RPBE": [1.0, 0.9, 0.8]}}, "backward": {"rev-vdW-DF2_zero_point_change_to_the_top_eV": -0.07, "rev-vdW-DF2_prefactor_over_the_top_at_300_°C_per_s": "1.2e+13", "log10_rate_constant_per_s": {"rev-vdW-DF2": [2.0, 4.0, 5.4], "r²SCAN+rVV10": [1.4, 3.5, 5.0], "optB88-vdW": [1.0, 3.2, 4.7], "RPBE": [3.3, 5.0, 6.3], "range": [2.3, 1.8, 1.6], "range_without_RPBE": [1.0, 0.8, 0.7]}}}, "in_rev-vdW-DF2": {"apart": {"NH2*": "N to 2 Al", "H*": "H to 2 Al", "NH*": "N to 2 Al and 1 Ta"}, "along_the_path": {"before": {"eV_against_the_top_on_the_structures_mesh": -1.45, "parting_N1–H2_Å": 1.03, "bonded": "N to 2 Al"}, "top": {"eV_against_the_top_on_the_structures_mesh": 0.0, "parting_N1–H2_Å": 1.47, "bonded": "N to 2 Al; H to 1 Ta"}, "after": {"eV_against_the_top_on_the_structures_mesh": -1.08, "parting_N1–H2_Å": 2.39, "bonded": "N to 3 Al; H to 1 Ta"}}, "at_the_top": {"bonds_to_the_slab_Å": {"N1–Al(s)": [1.89, 1.89], "H2–Ta(s)": [2.13]}, "own_bonds_Å": {"N1–H3": 1.03}, "bader_charge_e": -1.46, "bader_charges_e": {"N1": -1.72, "H2": -0.08, "H3": 0.34}, "work_function_eV": {"clean": 4.01, "with_it": 3.95}, "d_band_centre_of_the_bonded_atoms_when_clean_eV": 0.47, "largest_move_of_a_slab_atom_Å": 0.15, "wavenumbers_cm-1": "1450i 241 458 524 556 672 819 1024 3287", "structure_Å": "N1 0.00 0.00 1.38; H2 0.00 -1.30 0.70; H3 0.00 0.27 2.38; Al(s) -1.41 0.15 0.13; Al(s) 1.41 0.15 0.13; Ta(s) 0.00 -2.06 -1.29"}}, "run_times": ["a search for a fragment's poses with the learned potential PET-MAD (87 atoms): 96 s on 16 vCPUs (AMD EPYC).", "a search for a step's saddles with the learned potential PET-MAD (87 atoms): 1,077 s on 16 vCPUs (AMD EPYC).", "rev-vdW-DF2 search for a saddle and its ends in our DFT code, with the learned potential PET-MAD choosing the steps, 2 runs (87 atoms): 422 to 446 s each on 16 vCPUs (AMD EPYC).", "rev-vdW-DF2 relaxation of a slab in our DFT code (84 atoms): 35 s on 16 vCPUs (AMD EPYC).", "rev-vdW-DF2 single point on a slab in our DFT code, with a search for lower electronic states, 3 runs (84 to 87 atoms): 15 to 188 s each on 16 vCPUs (AMD EPYC).", "r²SCAN+rVV10 single point on a slab in our DFT code, with a search for lower electronic states, 2 runs (84 to 87 atoms): 89 to 133 s each on 16 vCPUs (AMD EPYC).", "optB88-vdW single point on a slab in our DFT code, with a search for lower electronic states, 2 runs (84 to 87 atoms): 42 to 43 s each on 16 vCPUs (AMD EPYC).", "RPBE single point on a slab in our DFT code, with a search for lower electronic states, 2 runs (84 to 87 atoms): 25 to 33 s each on 16 vCPUs (AMD EPYC).", "searches for saddles and their ends with a learned potential, and not DFT (87 atoms): 12 s on one shared H100.", "rev-vdW-DF2 force constants of an adsorbate by finite differences in our DFT code (87 atoms): 218 s on 16 vCPUs (AMD EPYC)."]}